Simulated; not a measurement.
{"reaction": "[Hf(OH)₄(H₂O)₂] + C₄H₄O₄ + H₂O ⇌ [Hf(C₄H₂O₄)(OH)₂(H₂O)₅]", "what": "Exchange of hydroxide, oxide or water for C₄H₄O₄, to give Hf(IV) with 1 × maleate, at a net charge of 0", "ligand": {"name": "maleate", "as_a_neutral_molecule": "C₄H₄O₄", "SMILES_without_its_movable_protons,_and_with_its_donors_numbered": "[O-:1]C(=[O:2])/C=C\\C([O-:3])=[O:4]"}, "about": "An equilibrium in water at 25 °C and infinite dilution, of the sort that decides what wet etches, cleans and polishes dissolve and keep in solution. A complex here has one central atom, and is given in its lowest form found, with whatever number of bound waters that has. Ions and ligands are crossed to fill series, so many of these species would really precipitate, polymerise or react further, or form too slowly to be seen, and none of that is considered.", "series": ["Exchange of hydroxide, oxide or water for C₄H₄O₄, to give M(IV) with 1 × maleate, at a net charge of 0", "Exchange of hydroxide, oxide or water for L, with a charge of 0, to give Hf(IV) with 1 × L, at a net charge of 0", "Exchange of hydroxide, oxide or water for C₄H₄O₄, to give Hf(IV) with n × maleate, at a net charge of 0", "Exchange of hydroxide, oxide or water for C₄H₄O₄, to give Hf(IV) with 1 × maleate, at a net charge of q"], "method": {"solvent": "There are two models of the water, both inside a continuum. The fuller one gives each solute 12 explicit outer waters, beyond any that are bound to its centre. The other has no outer waters. The continuum has no hydrogen bonds, and hydrates small or highly charged ions too weakly, so without outer waters a reaction that neutralises charge is often too favourable by many powers of ten.", "structures": "The learned potential OrbMol-v2, with a cheap continuum and corrections from DFT, searched the number of bound waters, the donors, the protons' places, the shape and the conformation. The lowest forms were then relaxed in B3LYP-D4 by PySCF, in C-PCM water with SMD's radii, with def2-SVP on H to F, def2-TZVP on heavier atoms (less the main groups' f functions), and diffuse functions on N, chalcogens and halogens. They were ranked by their free energy in ωB97M-V, the main method, less 8 kJ/mol for each bound water, which is our estimate of its gain from outer waters. The lowest was given outer waters, as were any close second and any likely form with one or two more bound waters, which may last only among outer ones. The lowest of those was then taken, by that method and the potential's vibrations, or by DFT's own where those were in doubt. It's used in every method. The model with no outer waters uses the form from which that cluster was begun, which needn't be its own lowest. Except under its clusters, a species is described below as it is with no outer waters.", "outer_waters": "The learned potential searched about 250 arrangements of the outer waters on that form, and B3LYP-D4 relaxed the whole of the likeliest cluster in which the solute keeps its protons and ligands. Its vibrations are from one-sided differences of DFT's forces, less the potential's estimate of their anharmonic error. A solute X has the chemical potential of X(H₂O)₁₂, less that of (H₂O)₁₂ at a twelfth of the liquid's concentration. One minimum so stands for the liquid's many arrangements. Bound waters may come off as it relaxes, which leaves more than 12 outer ones, and those further ones are subtracted at water's own chemical potential. The solute's conformation isn't searched again among the waters, so it may keep an inner hydrogen bond that they would really open. A free ligand, or an ion with only water's ligands, usually has the mean of two or three independent searches. Any CCSD(T) value with outer waters is ωB97M-V's, plus what CCSD(T) changes in the reaction without them, in which each proton is for this counted as H₃O⁺ less H₂O. There is none if a species has another form among the waters.", "free_energies": "All methods share the terms for nuclear motion: a rigid rotor with B3LYP-D4's unscaled harmonic vibrations, from differences of its forces, with Grimme's free-rotor entropy for modes under about 100 cm⁻¹. Small imaginary wavenumbers, which waters' nearly free turns often give, count as real. The terms include the spin's multiplicity and the symmetry number, which for a complex and its clusters is that of its donors on the nearest ideal polyhedron, halved if it's chiral and its ligand isn't. A linear complex has the whole molecule's, if that is larger. Other forms, conformers and orbital degeneracy aren't counted. Solutes are at 1 mol/L, and water is the pure liquid.", "stand_ins": "So it searched again, with a closed-shell element standing in for the centre, for the outer waters of [Hf(OH)₄(H₂O)₂], and for the outer waters of [Hf(C₄H₂O₄)(OH)₂(H₂O)₅]. DFT relaxed both results with the real element, and the second was taken if it was clearly lower or a new form.", "open_forms": "Where one of the free ligand's lowest forms was closed by a hydrogen bond from an acidic OH, its open conformers were searched too, and the lowest was also given outer waters, unless it lay far higher.", "energies": "Final energies are single points by PySCF, in the def2-TZVPD basis with density fitting, in SMD's continuum of water at 25 °C, with SMD18's radii for Br and I and at least 2 Å for each metal. Elements past Kr have def2's scalar-relativistic core potentials, and there is no other relativity, no spin–orbit coupling and no counterpoise correction. The second continuum is C-PCM, with 1.2 times the van der Waals radii (1.32 Å for H, and at least 2.4 Å for metals) and no surface tensions. The values in a vacuum are on the same structures. There most ions with two or more negative charges don't bind their last electrons, which only the basis holds in.", "water": "With outer waters, a water molecule's chemical potential is the step from (H₂O)₁₂ to (H₂O)₁₃, by the means of about 16 searches of each. Without them, it's that of one molecule in the continuum, at 55.34 mol/L.", "properties": "Charges, spins and Wiberg's bond orders are of ωB97M-V's orbitals in SMD, in intrinsic atomic orbitals that are built on the free atoms' Hartree–Fock orbitals. The frontier levels are that calculation's too, where the lowest empty one is often a diffuse state, and the dipole is about the centre of mass.", "tests": "Of 464 species that were searched again with twice the starts, 13 came out over 14 kJ/mol lower with outer waters, which is 2.5 powers of ten in a constant, and 13 as much higher. The largest fall was 25 kJ/mol. Of 925 searches of outer waters on ions that had several, 1 ended over 25 kJ/mol above their middle one, or the lower of two. Such a stray is left out, but wouldn't be noticed in a complex with a ligand, which nearly always has only one. In 189 reactions with no outer waters, ωB97M-V/def2-QZVPPD was 2.9 kJ/mol from the main method on average (4.2% of their free energies' mean size). In 189 reactions with no outer waters, ωB97M-V by Psi4 was 0.9 kJ/mol from the main method on average (1.3% of their free energies' mean size).", "runs": "The runs below include those on rival forms, whose warnings needn't apply to the forms that are used."}, "results": [{"model": "with 12 outer waters", "equation": "[Hf(OH)₄(H₂O)₂] + C₄H₄O₄ + H₂O ⇌ [Hf(C₄H₂O₄)(OH)₂(H₂O)₅]", "known_error": "We found too few measured constants of this sort to check it. As a rough guide, this is the check of our binding constants. Against 553 binding constants that were measured, or follow from measured constants, ωB97M-V's values with 12 outer waters were 2.5 powers of ten off on average (50% of their mean size), with a mean error of +1.8.", "scatter": "Independent searches of one solute's outer waters scatter by about 6 kJ/mol, which here is a standard deviation of about 1.3 in the value.", "log₁₀ K of exchange": {"ωB97M-V": 9.8, "PBE0-D3(BJ)": 5.7, "r²SCAN-D4": 8.2}, "agreement": "The 3 methods agree in sign, and span 4.1, or 42% of ωB97M-V's value. They share the structures and the model of the water, whose errors aren't in that spread."}, {"model": "with no outer waters", "equation": "[Hf(OH)₄(H₂O)₂] + C₄H₄O₄ + H₂O ⇌ [Hf(C₄H₂O₄)(OH)₂(H₂O)₅]", "known_error": "We found too few measured constants of this sort to check it. As a rough guide, this is the check of our binding constants. Against 553 binding constants that were measured, or follow from measured constants, ωB97M-V's values with no outer waters were 9.3 powers of ten off on average (185% of their mean size), with a mean error of +9.3.", "log₁₀ K of exchange": {"ωB97M-V": 3.9, "PBE0-D3(BJ)": 2.7, "r²SCAN-D4": 5.6, "LC-ωPBE-D3(BJ)": 2.0}, "agreement": "The 4 methods agree in sign, and span 3.6, or 92% of ωB97M-V's value. They share the structures and the model of the water, whose errors aren't in that spread.", "in_another_continuum": {"ωB97M-V in C-PCM": 2.9}}], "free_energy's_parts_kJ_per_mol": {"ωB97M-V energy in a vacuum": -226.2, "ωB97M-V SMD solvation": 86.0, "B3LYP-D4 nuclear motion, with spin and symmetry": 118.0, "total with no outer waters": -22.3, "ωB97M-V change to the model with outer waters": -33.8, "total with 12 outer waters": -56.0}, "species": [{"species": "[Hf(OH)₄(H₂O)₂]", "spin": "singlet", "coordination_number": 6, "shape": "distorted octahedral", "opposite_each_other": ["H₂O and OH", "H₂O and OH", "OH and OH"], "bonds_to_the_centre": [{"donor": "OH", "B3LYP-D4_lengths_Å": [2.021, 2.024, 2.038, 2.04], "ωB97M-V_bond_orders": [0.82, 0.81, 0.76, 0.76]}, {"donor": "H₂O", "B3LYP-D4_lengths_Å": [2.356, 2.368], "ωB97M-V_bond_orders": [0.29, 0.28]}], "ωB97M-V_charges_e": {"Hf": 1.69, "H₂O, on average": 0.17, "OH, on average": -0.51}, "most_positive_proton": {"on": "O", "ωB97M-V_charge_e": 0.435, "B3LYP-D4_bond_length_Å": 0.971}, "ωB97M-V_levels_eV": {"highest filled": -10.552, "lowest empty": 0.599}, "ωB97M-V_dipole_D": 15.72, "ωB97M-V_SMD_solvation_energy_kJ_per_mol": -217.2, "B3LYP-D4_zero_point_energy_kJ_per_mol": 253.5, "symmetry_number": 2, "searched": {"relaxations by the learned potential": 264, "constitutions ranked by DFT": 9, "forms that DFT began to relax": 6}, "other_forms": [{"form": "[Hf(OH)₄(H₂O)]", "spin": "singlet", "shape": "trigonal bipyramidal", "donors": {"OH": 4, "H₂O": 1}, "free_energy_above_it_with_no_outer_waters_kJ_per_mol": {"ωB97M-V": 10.7, "PBE0-D3(BJ)": 4.7, "r²SCAN-D4": 11.2, "LC-ωPBE-D3(BJ)": 7.1}}], "its_clusters_with_outer_waters": [{"hydrogen_bonds_given_to_the_outer_waters": 7, "hydrogen_bonds_taken_from_them": 5, "ωB97M-V_charge_on_them_e": 0.03, "B3LYP-D4_bonds_to_the_centre_Å": {"OH": [1.998, 2.036, 2.067, 2.097], "H₂O": [2.283, 2.369]}, "ωB97M-V_chemical_potential_less_that_with_no_outer_waters_kJ_per_mol": -18.2}, {"hydrogen_bonds_given_to_the_outer_waters": 8, "hydrogen_bonds_taken_from_them": 5, "ωB97M-V_charge_on_them_e": 0.0, "B3LYP-D4_bonds_to_the_centre_Å": {"OH": [2.013, 2.021, 2.071, 2.114], "H₂O": [2.293, 2.334]}, "ωB97M-V_chemical_potential_less_that_with_no_outer_waters_kJ_per_mol": -17.4}, {"hydrogen_bonds_given_to_the_outer_waters": 6, "hydrogen_bonds_taken_from_them": 4, "ωB97M-V_charge_on_them_e": 0.13, "B3LYP-D4_bonds_to_the_centre_Å": {"OH": [2.0, 2.057, 2.061, 2.087], "H₂O": [2.28, 2.326]}, "ωB97M-V_chemical_potential_less_that_with_no_outer_waters_kJ_per_mol": -18.5}]}, {"species": "C₄H₄O₄", "spin": "singlet", "the_ligands'_movable_protons_are_on": {"carboxyl O": 2}, "most_positive_proton": {"on": "O", "ωB97M-V_charge_e": 0.434, "B3LYP-D4_bond_length_Å": 0.978}, "ωB97M-V_most_negative_donor's_charge_e": -0.59, "ωB97M-V_levels_eV": {"highest filled": -10.533, "lowest empty": 0.325}, "ωB97M-V_dipole_D": 3.87, "ωB97M-V_SMD_solvation_energy_kJ_per_mol": -55.9, "B3LYP-D4_zero_point_energy_kJ_per_mol": 214.4, "symmetry_number": 1, "searched": {"relaxations by the learned potential": 352, "constitutions ranked by DFT": 2, "forms that DFT began to relax": 7}, "other_forms": [{"form": "C₄H₄O₄", "spin": "singlet", "the_ligands'_movable_protons_are_on": {"carboxyl O": 2}, "conformation": "closed by a hydrogen bond from an acidic OH to another of its oxygens", "free_energy_above_it_with_no_outer_waters_kJ_per_mol": {"ωB97M-V": 3.7, "PBE0-D3(BJ)": -4.3, "r²SCAN-D4": -4.1, "LC-ωPBE-D3(BJ)": 2.5}}], "forms_compared_with_outer_waters": {"about": "Each is from its own search, and as DFT left it. Their free energies are by ωB97M-V and the learned potential's vibrations, and are unsure by about 10 kJ/mol. ", "forms": [{"form": "C₄H₄O₄", "spin": "singlet", "the_ligands'_movable_protons_are_on": {"carboxyl O": 2}, "free_energy_kJ_per_mol": 0}, {"form": "C₄H₄O₄", "spin": "singlet", "the_ligands'_movable_protons_are_on": {"carboxyl O": 2}, "conformation": "closed by a hydrogen bond from an acidic OH to another of its oxygens", "free_energy_kJ_per_mol": 19}]}, "its_clusters_with_outer_waters": [{"hydrogen_bonds_given_to_the_outer_waters": 2, "hydrogen_bonds_taken_from_them": 3, "ωB97M-V_charge_on_them_e": 0.14, "ωB97M-V_chemical_potential_less_that_with_no_outer_waters_kJ_per_mol": -2.0}, {"hydrogen_bonds_given_to_the_outer_waters": 2, "hydrogen_bonds_taken_from_them": 3, "ωB97M-V_charge_on_them_e": 0.11, "ωB97M-V_chemical_potential_less_that_with_no_outer_waters_kJ_per_mol": -7.8}, {"hydrogen_bonds_given_to_the_outer_waters": 2, "hydrogen_bonds_taken_from_them": 4, "ωB97M-V_charge_on_them_e": 0.13, "ωB97M-V_chemical_potential_less_that_with_no_outer_waters_kJ_per_mol": -7.7}]}, {"species": "[Hf(C₄H₂O₄)(OH)₂(H₂O)₅]", "spin": "singlet", "coordination_number": 8, "shape": "dodecahedral", "bonds_to_the_centre": [{"donor": "carboxyl O of C₄H₂O₄", "B3LYP-D4_lengths_Å": [2.15], "ωB97M-V_bond_orders": [0.49]}, {"donor": "OH", "B3LYP-D4_lengths_Å": [2.03, 2.039], "ωB97M-V_bond_orders": [0.8, 0.77]}, {"donor": "H₂O", "B3LYP-D4_lengths_Å": [2.308, 2.328, 2.372, 2.381, 2.425], "ωB97M-V_bond_orders": [0.35, 0.34, 0.3, 0.3, 0.27]}], "ωB97M-V_charges_e": {"Hf": 1.71, "C₄H₂O₄": -1.36, "H₂O, on average": 0.13, "OH, on average": -0.5}, "most_positive_proton": {"on": "O", "ωB97M-V_charge_e": 0.432, "B3LYP-D4_bond_length_Å": 0.973}, "ωB97M-V_levels_eV": {"highest filled": -9.739, "lowest empty": 0.636}, "ωB97M-V_dipole_D": 8.19, "ωB97M-V_SMD_solvation_energy_kJ_per_mol": -217.9, "B3LYP-D4_zero_point_energy_kJ_per_mol": 558.5, "symmetry_number": 0.5, "searched": {"relaxations by the learned potential": 220, "constitutions ranked by DFT": 32, "forms that DFT began to relax": 9}, "other_forms": [{"form": "[Hf(C₄H₂O₄)(OH)₂(H₂O)₂]", "spin": "singlet", "shape": "octahedral", "donors": {"carboxyl O of C₄H₂O₄": 2, "H₂O": 2, "OH": 2}, "free_energy_above_it_with_no_outer_waters_kJ_per_mol": {"ωB97M-V": -34.8, "PBE0-D3(BJ)": -46.0, "r²SCAN-D4": -24.0, "LC-ωPBE-D3(BJ)": -51.5}}, {"form": "[Hf(C₄H₃O₄)(OH)₃(H₂O)₂]", "spin": "singlet", "shape": "octahedral", "donors": {"carboxyl O of C₄H₃O₄": 1, "OH": 3, "H₂O": 2}, "the_ligands'_movable_protons_are_on": {"carboxyl O": 1}, "free_energy_above_it_with_no_outer_waters_kJ_per_mol": {"ωB97M-V": -15.0, "PBE0-D3(BJ)": -25.3, "r²SCAN-D4": -9.3, "LC-ωPBE-D3(BJ)": -26.9}}, {"form": "[Hf(C₄H₂O₄)(OH)₂(H₂O)₃]", "spin": "singlet", "shape": "capped trigonal prismatic", "donors": {"carboxyl O of C₄H₂O₄": 2, "H₂O": 3, "OH": 2}, "free_energy_above_it_with_no_outer_waters_kJ_per_mol": {"ωB97M-V": -14.9, "PBE0-D3(BJ)": -19.2, "r²SCAN-D4": -4.8, "LC-ωPBE-D3(BJ)": -25.1}}], "B3LYP-D4_harmonic_wavenumbers_cm⁻¹": "67 81 82 91 114 119 138 149 153 156 175 182 188 194 203 207 217 235 240 247 252 265 269 275 282 290 304 309 337 357 387 397 418 451 468 470 484 539 555 580 588 612 617 627 646 684 691 758 817 832 840 854 862 908 943 985 1006 1016 1163 1322 1431 1443 1541 1560 1583 1599 1616 1634 1682 1692 3025 3167 3175 3200 3384 3525 3731 3796 3804 3805 3810 3817 3825 3831", "B3LYP-D4_atoms_Å": "Hf 0.000 0.000 0.000; O -2.115 0.383 -0.059; C -3.000 1.203 -0.503; O -2.900 1.780 -1.609; C -4.164 1.471 0.378; C -4.166 1.170 1.688; C -3.027 0.508 2.421; O -2.101 1.265 2.847; O -3.078 -0.736 2.590; H -5.014 1.983 -0.079; H -5.039 1.420 2.302; O -0.260 1.500 -1.762; O 0.173 0.102 2.299; O 1.884 0.759 -0.183; O 1.572 -1.676 0.586; O -0.342 2.237 0.872; O -1.207 -1.860 0.866; O -0.033 -1.173 -1.657; H 0.112 1.141 -2.583; H -1.079 2.223 1.522; H 0.114 -2.121 -1.537; H -1.883 -1.552 1.520; H 1.544 -2.175 1.418; H -0.664 0.496 2.697; H 1.989 1.661 -0.515; H -0.592 2.889 0.200; H 0.308 -0.741 2.758; H -1.235 1.642 -1.927; H 2.443 -1.243 0.562; H -0.751 -2.605 1.287", "forms_compared_with_outer_waters": {"about": "Each is from its own search, and as DFT left it. Their free energies are by ωB97M-V and the learned potential's vibrations, and are unsure by about 10 kJ/mol. ", "forms": [{"form": "[Hf(C₄H₂O₄)(OH)₂(H₂O)₅]", "spin": "singlet", "shape": "dodecahedral", "donors": {"carboxyl O of C₄H₂O₄": 1, "H₂O": 5, "OH": 2}, "free_energy_kJ_per_mol": 0}, {"form": "[Hf(C₄H₂O₄)(OH)₂(H₂O)₂]", "spin": "singlet", "shape": "octahedral", "donors": {"carboxyl O of C₄H₂O₄": 2, "H₂O": 2, "OH": 2}, "free_energy_kJ_per_mol": 18}]}, "its_clusters_with_outer_waters": [{"hydrogen_bonds_given_to_the_outer_waters": 7, "hydrogen_bonds_taken_from_them": 9, "ωB97M-V_charge_on_them_e": -0.08, "B3LYP-D4_bonds_to_the_centre_Å": {"carboxyl O of C₄H₂O₄": [2.159], "OH": [2.078, 2.09], "H₂O": [2.278, 2.325, 2.328, 2.332, 2.337]}, "ωB97M-V_chemical_potential_less_that_with_no_outer_waters_kJ_per_mol": -48.6}], "the_first_cluster's_B3LYP-D4_atoms_Å": "Hf 0.000 0.000 0.000; O -2.158 0.044 -0.061; C -3.181 0.390 -0.750; O -3.123 0.696 -1.967; C -4.490 0.427 -0.054; C -4.641 0.159 1.252; C -3.529 -0.224 2.190; O -2.934 0.698 2.809; O -3.286 -1.459 2.330; H -5.351 0.700 -0.667; H -5.636 0.211 1.709; O -0.516 0.808 -2.126; O -0.265 0.590 2.184; O 1.783 0.959 -0.521; O 1.698 -1.114 1.137; O -0.482 2.267 0.181; O -0.780 -1.871 1.163; O 0.357 -1.573 -1.310; H -0.157 0.261 -2.865; H -1.315 2.580 0.629; H 0.835 -2.320 -0.922; H -1.673 -1.792 1.555; H 1.482 -1.372 2.060; H -1.212 0.691 2.454; H 1.708 1.893 -0.761; H -0.321 2.849 -0.597; H 0.122 -0.049 2.839; H -1.512 0.787 -2.228; H 2.589 -0.687 1.155; H -0.683 -2.795 0.826; O -2.705 3.066 1.461; H -2.883 2.266 2.014; H -2.506 3.774 2.092; O -1.925 -3.059 -1.826; H -2.622 -2.925 -1.141; H -1.188 -2.440 -1.600; O 0.775 -1.338 3.755; H 1.265 -1.096 4.555; H -0.078 -1.750 4.058; O 0.339 -1.077 -3.936; H 0.426 -1.470 -3.028; H -0.604 -1.232 -4.165; O 2.743 0.502 -3.048; H 2.385 0.531 -2.125; H 2.036 0.081 -3.568; O -0.619 -4.445 0.257; H -1.028 -4.232 -0.610; H 0.276 -4.752 0.046; O 3.973 0.366 0.827; H 3.265 0.719 0.219; H 4.618 -0.066 0.247; O -3.935 -3.016 0.097; H -3.979 -3.936 0.397; H -3.755 -2.494 0.913; O 2.720 3.275 -3.186; H 2.769 2.288 -3.201; H 3.443 3.550 -2.602; O 0.096 3.492 -2.246; H -0.142 2.561 -2.447; H 1.047 3.538 -2.502; O -1.676 -2.264 4.439; H -1.769 -3.229 4.466; H -2.270 -1.968 3.706; O -2.499 -1.450 -4.001; H -2.782 -0.649 -3.526; H -2.386 -2.109 -3.274"}], "run_times": ["a search by a learned potential (OrbMol-v2, with a cheap continuum), with single points by B3LYP-D4 in C-PCM water in PySCF, 3 runs (3 to 18 atoms): 18 to 194 s each on 8 vCPUs (AMD EPYC).", "relaxation of the likeliest forms by B3LYP-D4 in C-PCM water, in PySCF, 2 runs (18 to 21 atoms): 314 to 423 s each on 8 vCPUs (AMD EPYC, Intel Xeon).", "a search by a learned potential (OrbMol-v2, with a cheap continuum), with single points and forces by B3LYP-D4 in C-PCM water in PySCF, 2 runs (12 to 21 atoms): 124 to 214 s each on 8 vCPUs (AMD EPYC, Intel Xeon).", "relaxation of the likeliest forms by B3LYP-D4 in C-PCM water, in PySCF, 3 runs (3 to 12 atoms): 17 to 145 s each on 4 vCPUs (AMD EPYC, Intel Xeon).", "vibrations by B3LYP-D4 in C-PCM water, in PySCF, 4 runs (3 to 12 atoms): 5 to 464 s each on 4 vCPUs (AMD EPYC, Intel Xeon).", "def2-TZVPD single points in PySCF, in four functionals in SMD water, and in ωB97M-V also in C-PCM and a vacuum, 12 runs (3 to 21 atoms): 11 to 1,105 s each on 4 vCPUs (AMD EPYC, Intel Xeon).", "vibrations by B3LYP-D4 in C-PCM water, in PySCF, 6 runs (15 to 30 atoms): 211 to 1,594 s each on 16 vCPUs (AMD EPYC, Intel Xeon).", "a search for forms with more bound waters by a learned potential (OrbMol-v2, with a cheap continuum), with single points by B3LYP-D4 in C-PCM water in PySCF (21 atoms): 96 s on 8 vCPUs (AMD EPYC).", "a search of outer waters by a learned potential (OrbMol-v2, with a cheap continuum), 11 runs (48 to 66 atoms): 553 to 1,141 s each on 32 vCPUs (AMD EPYC, Intel Xeon).", "relaxation with outer waters by B3LYP-D4 in C-PCM water, in PySCF, 14 runs (48 to 57 atoms): 367 to 1,146 s each on 16 vCPUs (AMD EPYC, Intel Xeon).", "a search of outer waters by a learned potential (OrbMol-v2, with a cheap continuum), with a closed-shell stand-in for the centre, 5 runs (51 to 66 atoms): 645 to 3,343 s each on 32 vCPUs (AMD EPYC, Intel Xeon).", "vibrations with outer waters by B3LYP-D4 in C-PCM water, in PySCF, 16 runs (48 to 66 atoms): 1,029 to 9,547 s each on 32 vCPUs (AMD EPYC, Intel Xeon).", "def2-TZVPD single points in PySCF, in three functionals in SMD water, 9 runs (48 to 51 atoms): 709 to 1,152 s each on 16 vCPUs (AMD EPYC, Intel Xeon).", "a search by a learned potential (OrbMol-v2, with a cheap continuum), with single points and forces by B3LYP-D4 in C-PCM water in PySCF (30 atoms): 972 s on 16 vCPUs (AMD EPYC).", "relaxation of the likeliest forms by B3LYP-D4 in C-PCM water, in PySCF (30 atoms): 1,163 s on 16 vCPUs (AMD EPYC).", "def2-TZVPD single points in PySCF, in four functionals in SMD water, and in ωB97M-V also in C-PCM and a vacuum, 3 runs (24 to 30 atoms): 658 to 1,004 s each on 8 vCPUs (AMD EPYC, Intel Xeon).", "def2-TZVPD single points in PySCF, in three functionals in SMD water, 2 runs (57 to 66 atoms): 1,096 to 1,424 s each on 32 vCPUs (AMD EPYC).", "relaxation with outer waters by B3LYP-D4 in C-PCM water, in PySCF, 2 runs (66 atoms): 873 to 1,861 s each on 32 vCPUs (AMD EPYC)."]}